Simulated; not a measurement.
{"formula": "MnNi6Sn", "space_group": "P-6m2", "property": "orbital make-up of the electronic states", "method": {"name": "r²SCAN, with Löwdin's projections of the states", "program": "our DFT code", "known_error": "In our tests on 61 crystals, our DFT code and VASP agreed within 0.05 eV on a centre and 1 point on a share nine times in ten, but another choice of orbitals often changes a share by 10 to 60% of itself, and typically moves a centre by 0.1 eV, or by 0.3 for an early metal's d and 0.7 for a metal's p."}, "notes": ["Our DFT code projects the states on free atoms' orbitals, made orthogonal by Löwdin's method, and our own script averages over energy, so counts and shares are approximate.", "A shell's centre is the mean energy of the middle 80% of its filled states, over all its element's atoms, and its marks are the means around their 10% and 90% points. Its count includes its share of the bonds, so a formally empty shell has one too.", "Energies are from the Fermi level, and states are counted down to −12 eV, or −17 for Sn 5s and Sn 5p. A shell may have gaps between its marks, so its centre is a mean and needn't be a level. Weight in a distant band can pull a mark far out, and the centre too.", "Densities of states are of both spins, and are converged to about 5%, except beside narrow peaks and in dips. Those at the Fermi level are averaged over about 0.1 eV, so beside a steep edge they take in its tail.", "The rest of the states lies in shells that aren't named, such as most elements' outer s, or in no orbital, as between the atoms. Most metals' empty p shells aren't projected on, so their neighbours' counts and shares take in part of that weight.", "These states are calculated without spin–orbit coupling, which would split Sn 5p.", "The remaining notes are on the crystal's structure and ground state.", "r²SCAN can give a metal moments that are too large, or that the real one lacks, and can choose the wrong order."], "values": {"filled_shells": {"Mn 3d": {"electrons_per_atom": 5.6, "centre_eV": -2.76, "lower_mark_eV": -4.5, "upper_mark_eV": -0.9}, "Ni 3d": {"electrons_per_atom": 8.9, "centre_eV": -2.06, "lower_mark_eV": -3.8, "upper_mark_eV": -0.8}, "Sn 5s": {"electrons_per_atom": 1.4, "centre_eV": -8.92, "lower_mark_eV": -10.5, "upper_mark_eV": -3.5}, "Sn 5p": {"electrons_per_atom": 3.2, "centre_eV": -4.7, "lower_mark_eV": -6.9, "upper_mark_eV": -1.7}}, "states_at_the_fermi_level_per_eV_per_atom": 0.84, "mean_states_per_eV_per_atom_in_ranges_from_the_fermi_level": {"−1.5 to 0 eV": 1.86, "−0.3 to 0 eV": 0.73, "0 to 0.3 eV": 0.86, "0 to 1.5 eV": 0.48}, "shares_at_the_fermi_level_percent": {"Ni 3d": 82, "Sn 5p": 4, "Mn 3d": 4, "Sn 5s": 1, "the rest": 10}, "states_at_the_fermi_level_per_eV_per_atom_of_its_element": {"Mn 3d": 0.25, "Ni 3d": 0.92, "Sn 5s": 0.053, "Sn 5p": 0.27}}, "structure": {"cell": {"a": 5.166, "c": 4.152}, "sites": [["Mn", "1a", 0, 0, 0], ["Ni", "3j", 0.5084, 0.4916, 0], ["Ni", "3k", 0.829, 0.171, 0.5], ["Sn", "1d", "1/3", "2/3", 0.5]], "relaxed_in": "r²SCAN", "starting_structure": "a calculated one from the Alexandria database"}, "ground_state": {"method": "r²SCAN", "program": "our DFT code", "energy_above_hull_meV_per_atom": 58, "magnetic_order": "ferromagnetic"}, "notes_on_the_results": {"notes": ["Within 1.5 eV of the Fermi level the density of states, per eV and atom and averaged over about 0.1 eV, is highest (3.32) at −0.90 eV. It stays above half of that from −2.88 to −0.73 eV, which reaches beyond those 1.5 eV. Within 1.5 eV of the Fermi level it is lowest (0.33) at +1.15 eV."]}, "run_times": {"this_property": ["Our DFT code, r²SCAN single point with density of states (8 atoms, 576 k-points, 3,600-point k-mesh for the density of states, spin-polarised): 74 s on 16 vCPUs (Intel Xeon)."]}}